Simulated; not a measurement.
{"formula": "Y4TeSe2S", "space_group": "P2/m", "property": "electric field gradients and quadrupole couplings", "method": {"name": "r²SCAN", "program": "dft", "known_error": "In our tests on 74 crystals, 83 quadrupole couplings of various elements lay typically 10% from the measured ones, and within 25% four times in five, though small ones can be far off."}, "notes": ["The gradients are for atoms at rest. Vzz is the tensor's principal value of largest size. A coupling is the size of eQVzz/h, for the isotope's tabulated quadrupole moment Q (Stone, IAEA, INDC(NDS)-0833, 2021). A site's number counts its element's sites in the structure's order.", "Spin–orbit coupling is left out, which can move the gradients at and beside Te. In our tests it moved some heavy elements' by next to nothing, and Bi's in Bi₂Se₃ by over half."], "caution": "Some of these results are doubtful; see the notes after them.", "values": {"sites": {"Y1": {"Vzz_1e21_V_per_m2": -1.73, "asymmetry": 0.14}, "Y2": {"Vzz_1e21_V_per_m2": 1.72, "asymmetry": 0.17}, "Te": {"Vzz_1e21_V_per_m2": 3.76, "asymmetry": 0.1}, "Se1": {"Vzz_1e21_V_per_m2": 2.98, "asymmetry": 0.01}, "Se2": {"Vzz_1e21_V_per_m2": -1.2, "asymmetry": 0.53}, "S": {"Vzz_1e21_V_per_m2": -0.68, "asymmetry": 0.36, "Vzz_axis": "along c", "isotope": "33S", "quadrupole_coupling_size_MHz": 1.13, "highest_NQR_line_MHz": 0.579}}}, "structure": {"cell": {"a": 7.097, "b": 4.097, "c": 7.199, "beta": 109.26}, "sites": [["Y", "2m", 0.2384, 0, 0.718], ["Y", "2n", 0.259, 0.5, 0.2855], ["Te", "1a", 0, 0, 0], ["Se", "1e", 0.5, 0.5, 0], ["Se", "1g", 0.5, 0, 0.5], ["S", "1f", 0, 0.5, 0.5]], "relaxed_in": "r²SCAN", "starting_structure": "a calculated one from the Alexandria database"}, "ground_state": {"method": "r²SCAN", "program": "dft", "energy_above_hull_meV_per_atom": 60, "magnetic_order": "none"}, "notes_on_the_results": {"notes": ["By Löwdin's projections, S's p orbital along the axis of Vzz holds 1.58 electrons, and the two across it 1.56 each on average. These counts move charge from anions to cations, so they compare only between sites with like neighbours, and to about 0.03 electron. In our tests an imbalance of under 0.2 electron followed the gradient poorly.", "At Y1, Y2, Te, Se1 and Se2, a coarser mesh of k-points may change the gradient by up to a quarter, or by 0.04 × 10²¹ V/m² where it is small."]}, "run_times": {"this_property": ["r²SCAN single point with electric field gradients, 2 runs (8 atoms): 20 s (960 k-points) and 30 s (1,920 k-points) on 16 vCPUs (AMD EPYC).", "r²SCAN single point (8 atoms, 420 k-points): 14 s on 16 vCPUs (AMD EPYC).", "Together these used 17 vCPU-minutes."]}}